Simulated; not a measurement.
{"formula": "BaCoP2O7", "space_group": "P-1", "property": "relaxed structure and formation energy", "method": {"name": "r²SCAN+U (U = 2.3 eV on Co)", "program": "dft", "known_error": "On oxides and halides with a U in our tests, it missed measured formation enthalpies by 0.03 eV per atom and volumes by 1% on average. Its competing phases and elements may have used any of our builds. Put on one zero, their energies agreed within 0.13 meV per atom in nine of ten, but about one magnetic run in fifty ended in another state."}, "notes": ["The hull is built from a list of measured and predicted phases of these elements, in the same method. Most of those were relaxed by a learned potential and then loosely by DFT, which in a few left the potential's cell as it was.", "The energies of the metals with a U, and of O₂, F₂ and Cl₂, each have a shift that is fitted to measured formation enthalpies.", "A label such as P1 counts that element's sites, in the structure's order.", "The formation energy is relative to bcc Ba, Co's fitted energy, black P (measured enthalpies usually start from red P or else from white P, which lies higher) and O₂'s fitted energy.", "Our list of phases has no other structure of this formula, so none was compared.", "Its gap is called direct or indirect in the zone of the magnetic cell, which is twice as large as the crystal's primitive cell and folds its bands.", "In our tests on oxides, the gap in r²SCAN with a U missed measured ones by 0.5 eV on average, and was about as often too wide as too narrow.", "r²SCAN+U can choose the wrong magnetic order, or give one to a crystal that really has none."], "caution": "Some of these results are doubtful; see the notes after them.", "values": {"formation_energy_eV_per_atom": -2.643, "energy_above_hull_meV_per_atom": 0, "band_gap_eV": 3.85, "gap_is_direct": true, "least_direct_gap_eV": 3.85, "density_g_per_cm3": 4.26, "volume_Å3_per_atom": 13.12, "magnetic_order": "antiferromagnetic", "kind_of_order_is_decided_in_this_method": true, "net_moment_μB_per_formula_unit": 0.0, "dimensions_of_bonding": 3, "is_polar": false, "nearest_neighbours_Å": {"P–O": 1.49, "Co–O": 2.01, "Ba–O": 2.7}, "neighbours": {"Ba": "10 O at 2.70 to 3.22 Å [1 more O at 3.47 Å]", "Co": "5 O at 2.01 to 2.21 Å [distorted CoO₅ square pyramid]", "P1 and P2": "4 O at 1.49 to 1.61 Å", "O1": "1 P at 1.53 Å, 1 Co at 2.03 Å (P–O–Co 128°) and 2 Ba at 2.84 and 2.96 Å", "O2": "1 P at 1.56 Å, 2 Co at 2.05 and 2.21 Å and 1 Ba at 2.96 Å", "O3": "1 P at 1.49 Å and 2 Ba at 2.70 and 3.22 Å", "O4": "2 P at 1.61 Å (125° apart)", "O5": "1 P at 1.51 Å and 3 Ba (1 at 2.77, 1 at 2.82 and 1 at 2.95 Å)", "O6 and O7": "1 P at 1.53 Å, 1 Co at 2.01 to 2.03 Å (P–O–Co 127 to 128°) and 1 Ba at 2.78 to 2.94 Å"}, "shortest_distances_of_other_pairs_Å": {"Co–Co": 3.28, "Ba–P": 3.43, "Ba–Co": 3.83}, "lowest_mixture_of_other_formulas": [{"formula": "BaCo3(P2O7)2", "space_group": "P2_1/c", "share_of_atoms": 0.667, "formation_energy_eV_per_atom": -2.395}, {"formula": "Ba2P2O7", "space_group": "Pnma", "share_of_atoms": 0.333, "formation_energy_eV_per_atom": -3.112, "structure_is_from": "the Materials Project"}], "energy_above_that_mixture_meV_per_atom": -9}, "measured": ["Measured at an unlisted temperature: a = 5.323 Å, b = 7.117 Å, c = 7.580 Å, α = 101.22°, β = 90.68° and γ = 95.81° (Comptes Rendus Hebdomadaires des Seances de l'Academie des Sciences, Serie C, Sciences Chimiques 307, 903, 1988; COD 1001375). The relaxed volume is 3.1% larger. In the measured cell, the relaxed fractional coordinates put every atom within 0.16 Å of its measured place.", "Measured: volume 12.73 Å³/atom (diffraction)."], "structure": {"cell": {"a": 5.337, "b": 7.33, "c": 7.596, "alpha": 102.75, "beta": 91.89, "gamma": 94.03}, "sites": [["Ba", "2i", 0.2037, 0.2761, 0.4316], ["Co", "2i", 0.1975, 0.1157, 0.8958], ["P", "2i", 0.2912, 0.6884, 0.9008], ["P", "2i", 0.2995, 0.7682, 0.2869], ["O", "2i", 0.0722, 0.8867, 0.2999], ["O", "2i", 0.1048, 0.8438, 0.9105], ["O", "2i", 0.2123, 0.52, 0.7554], ["O", "2i", 0.2726, 0.6262, 0.0912], ["O", "2i", 0.2957, 0.6511, 0.4272], ["O", "2i", 0.4394, 0.2278, 0.1059], ["O", "2i", 0.4533, 0.1113, 0.7032]], "relaxed_in": "r²SCAN+U (U = 2.3 eV on Co)", "before_relaxation": {"source": "a measured one from the Crystallography Open Database", "space_group": "P-1", "cell": {"a": 5.323, "b": 7.117, "c": 7.58, "alpha": 101.22, "beta": 90.68, "gamma": 95.81}, "sites": [["Ba", "2i", 0.2135, 0.2726, 0.4304], ["Co", "2i", 0.1983, 0.1256, 0.8957], ["P", "2i", 0.2904, 0.6849, 0.9047], ["P", "2i", 0.293, 0.7713, 0.2911], ["O", "2i", 0.067, 0.8895, 0.3033], ["O", "2i", 0.103, 0.838, 0.9059], ["O", "2i", 0.222, 0.507, 0.767], ["O", "2i", 0.267, 0.6269, 0.0964], ["O", "2i", 0.285, 0.6503, 0.4313], ["O", "2i", 0.442, 0.227, 0.1027], ["O", "2i", 0.463, 0.1032, 0.701]]}}, "notes_on_the_results": {"notes": ["DFT reaches this structure both by itself and after a learned potential has taken the relaxation's first steps. No distortion of lower symmetry was looked for, except any that an order of spins or orbitals brings, so the crystal may be unstable against one.", "Through its 10 O, Ba shares a face with 1 Ba, edges with 2 Ba, 3 Co and 3 P, and corners with 2 Ba and 4 P. Through its 5 O, Co shares edges with 3 Ba and 1 Co, and corners with 5 P. Through its 4 O, P1 shares an edge with 1 Ba, and corners with 2 Ba, 3 Co and 1 P (P–O–P 125°). Through its 4 O, P2 shares edges with 2 Ba, and corners with 2 Ba, 2 Co and 1 P (P–O–P 125°).", "Occupations of the d shells' natural orbitals, out of 1 for each spin, with U = 2.3 eV on Co: Co, majority 1.00 × 3, 0.99 × 2 and minority 1.00, 0.99, 0.12, 0.07, 0.04.", "The electrons with a U may settle in several states, and this is the lowest that a search found in this cell."]}, "run_times": {"relaxation_and_ground_state": ["The learned potential PET-OMat, first guess at the structure, which DFT may not use (22 atoms): 9 s on 4 vCPUs (Intel Xeon).", "r²SCAN+U single point, 32 runs (spin-polarised): from 8 s (22 atoms, 36 k-points, light settings) to 44 s (44 atoms, 75 k-points) on 16 vCPUs (AMD EPYC), summing to 8.4 min.", "r²SCAN+U single point (22 atoms, 36 k-points, light settings): 11 s on 4 vCPUs (AMD EPYC).", "r²SCAN+U search for the lowest filling of the orbitals, 2 runs (22 atoms, 12 k-points, spin-polarised, light settings): 71 to 78 s each on 4 vCPUs (AMD EPYC).", "r²SCAN+U search for the lowest filling of the orbitals (44 atoms, 8 k-points, spin-polarised, light settings): 44 s on 16 vCPUs (AMD EPYC).", "r²SCAN+U relaxation, 2 runs (22 atoms, spin-polarised): 16 s (24 k-points, 7 steps) and 25 s (36 k-points, 8 steps) on 16 vCPUs (AMD EPYC).", "r²SCAN+U single point with band energies, 2 runs (44 atoms, 75 k-points, spin-polarised): 69 s (bands at 30 k-points) and 1.8 min (bands at 77 k-points) on 16 vCPUs (AMD EPYC).", "Together these used 3.6 vCPU-hours."]}}